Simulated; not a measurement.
{"material": "amorphous Lu₂O₃ on In₂AsP", "family": "amorphous insulators on silicon, germanium and other cubic channels", "design": {"channel": "In2AsP", "host": "Lu", "guest": null, "share": 0.3, "nitrogen": 0}, "what": "one periodic stack of amorphous Lu₂O₃ and In₂AsP(001), with two interfaces", "formula": "In48Lu58As20O99P20", "method": "A stack is periodic, with two abrupt interfaces on In₂AsP(001), and has no native oxide, interlayer, hydrogen or fixed charge. Both of the channel's faces end in In. The insulator has just enough extra anions to take the electrons of the faces' cut bonds. The channel is an unstrained, ordered cell of eight atoms, and not a random alloy. The insulator was melted and quenched between the faces by the learned potential PET-MAD, with every mass set to 25 u, under restraints that keep the channel whole, its back bonds free of anions, the anions apart and the film unpolarised. Then r²SCAN relaxed it for up to about eight steps at one k-point, with the channel's inner planes held, and lined up the two sides by the potentials at their atoms. The insulator's edges are medians over 6 cells of the glass alone, which PET-MAD quenched and r²SCAN relaxed. They are from PBE0 with 1/ε∞ of exact exchange, in one snapshot of PET-MAD's zero-point and 300 K vibrations. The channel's edges are HSE06's at r²SCAN's lattice, with the valence edge raised as spin–orbit coupling raises r²SCAN's. The code is our DFT code, but for the channel's lattice and spin–orbit shift and the glass's ε∞, which are VASP's.", "check_against_measurements": {"summary": "This method failed its check, against internal photoemission from one group on 12 channels and photoemission from seven groups on silicon. Between channels, a change in the insulator's conduction edge over the channel's valence edge was 0.68 eV off (root mean square), where 0.5 was allowed and predicting no change gives 0.70. A change of insulator was 0.69 eV off for electrons, against 0.64, and 0.87 for holes, against 0.92. Without silica, both were about twice as far off as predicting no change. Against internal photoemission, the conduction edges of insulators other than silica lay 0.5 eV too low on silicon, on average, and 0.5 eV too high on germanium. Barriers for holes were 0.7 eV too high on average, and Al₂O₃'s and HfO₂'s on silicon 0.9 to 2.3 eV too high. Nine of the alloy channels weren't compared, SiGe among them. The channel's gap, which the barrier for electrons subtracts, is unchecked, as are the density, the permittivity and the bonds.", "properties": {}}, "caveats": ["The potential feels no long-range field, and it sets where the ions near the interface end up, and so the interface's dipole. Melting eight pairs again in r²SCAN moved their mean barriers by up to 0.7 eV, and the standard errors leave that out.", "A stack has a gap if r²SCAN gives it over 0.3 eV at its one k-point. The others are averaged in, and the mean is unsound if they are the majority.", "By our own rule, a cell is partly crystallised if its cations' strongest Bragg peak is over half a perfect crystal's. Glassy ones have 0.15 to 0.4 of it, and some lie between.", "The hybrid's gaps of these glasses can miss those of real films by about 2 eV either way. Silica's is 9.9 eV against a measured 8.9 (Afanas'ev and Stesmans, 2000)."], "this_stack": {"electron_barrier_ev": 2.393, "hole_barrier_ev": 2.358, "r2scan_gap_at_one_k_point_ev": 1.593}, "mean_of_all_stacks": {"electron_barrier_ev": 2.565, "hole_barrier_ev": 2.186, "percent_with_a_gap": 100.0}, "partly_crystallised": false, "strongest_bragg_peak_of_the_cations": 0.247, "mean_atom_of_the_channel_faces": {"bonds_to_insulator_anions": 2.375, "bonds_to_insulator_cations": 0.125, "bonds_along_the_face": 0.0, "share_with_under_four_bonds": 0.0}, "largest_force_left_ev_angstrom": 0.071, "quench_ps": 14.1, "structure_from_learned_potential": {"lattice_angstrom": [[12.012, 0.0, 0.0], [0.0, 12.012, 0.0], [0.0, 0.0, 31.688]], "sites_fractional": [["In", 0.0139, 0.0098, 0.4783], ["In", 0.2295, 0.2325, 0.4728], ["In", 0.0316, 0.5115, 0.4816], ["In", 0.248, 0.748, 0.4742], ["In", 0.4955, 0.0004, 0.4768], ["In", 0.7244, 0.2394, 0.4626], ["In", 0.5361, 0.5144, 0.4669], ["In", 0.7479, 0.7444, 0.4734], ["P", 0.122, 0.3748, 0.4282], ["As", 0.377, 0.1279, 0.4257], ["P", 0.1205, 0.8725, 0.4277], ["As", 0.3782, 0.6261, 0.4259], ["P", 0.6325, 0.3819, 0.4165], ["As", 0.8818, 0.1242, 0.4281], ["P", 0.6278, 0.8785, 0.429], ["As", 0.8871, 0.621, 0.4305], ["In", 0.006, 0.253, 0.3785], ["In", 0.2449, 0.9989, 0.3798], ["In", 0.0046, 0.7493, 0.379], ["In", 0.2467, 0.4999, 0.3798], ["In", 0.5023, 0.2503, 0.3767], ["In", 0.7463, 0.9997, 0.3796], ["In", 0.5068, 0.7534, 0.3796], ["In", 0.7592, 0.5101, 0.3765], ["P", 0.125, 0.125, 0.3317], ["As", 0.375, 0.375, 0.3317], ["P", 0.125, 0.625, 0.3317], ["As", 0.375, 0.875, 0.3317], ["P", 0.625, 0.125, 0.3317], ["As", 0.875, 0.375, 0.3317], ["P", 0.625, 0.625, 0.3317], ["As", 0.875, 0.875, 0.3317], ["In", 0.004, 0.0, 0.2843], ["In", 0.246, 0.25, 0.2843], ["In", 0.004, 0.5, 0.2843], ["In", 0.246, 0.75, 0.2843], ["In", 0.504, 0.0, 0.2843], ["In", 0.746, 0.25, 0.2843], ["In", 0.504, 0.5, 0.2843], ["In", 0.746, 0.75, 0.2843], ["P", 0.125, 0.375, 0.2369], ["As", 0.375, 0.125, 0.2369], ["P", 0.125, 0.875, 0.2369], ["As", 0.375, 0.625, 0.2369], ["P", 0.625, 0.375, 0.2369], ["As", 0.875, 0.125, 0.2369], ["P", 0.625, 0.875, 0.2369], ["As", 0.875, 0.625, 0.2369], ["In", 0.004, 0.25, 0.1895], ["In", 0.246, 0.0, 0.1895], ["In", 0.004, 0.75, 0.1895], ["In", 0.246, 0.5, 0.1895], ["In", 0.504, 0.25, 0.1895], ["In", 0.746, 0.0, 0.1895], ["In", 0.504, 0.75, 0.1895], ["In", 0.746, 0.5, 0.1895], ["P", 0.125, 0.125, 0.1421], ["As", 0.375, 0.375, 0.1421], ["P", 0.125, 0.625, 0.1421], ["As", 0.375, 0.875, 0.1421], ["P", 0.625, 0.125, 0.1421], ["As", 0.875, 0.375, 0.1421], ["P", 0.625, 0.625, 0.1421], ["As", 0.875, 0.875, 0.1421], ["In", 0.0036, 0.0024, 0.0928], ["In", 0.2441, 0.2499, 0.0968], ["In", 0.0023, 0.5047, 0.0954], ["In", 0.2453, 0.7504, 0.0939], ["In", 0.5073, 0.9987, 0.0944], ["In", 0.7495, 0.2444, 0.0939], ["In", 0.5004, 0.5016, 0.0941], ["In", 0.74, 0.7583, 0.0949], ["P", 0.1257, 0.3768, 0.0511], ["As", 0.3771, 0.1316, 0.0489], ["P", 0.1219, 0.8703, 0.0427], ["As", 0.369, 0.6239, 0.0455], ["P", 0.6133, 0.36, 0.0473], ["As", 0.8842, 0.133, 0.0429], ["P", 0.6209, 0.8762, 0.0436], ["As", 0.8792, 0.6416, 0.0482], ["In", 0.0084, 0.2817, 0.9936], ["In", 0.2562, 0.0011, 0.0034], ["In", 0.9734, 0.7765, 0.9888], ["In", 0.2352, 0.4896, 0.9965], ["In", 0.4622, 0.2771, 0.9948], ["In", 0.7446, 0.0059, 0.9974], ["In", 0.5157, 0.7222, 0.9956], ["In", 0.7425, 0.499, 0.0152], ["O", 0.6111, 0.3529, 0.9175], ["Lu", 0.8477, 0.6262, 0.5683], ["O", 0.4056, 0.6767, 0.94], ["O", 0.3506, 0.8692, 0.7851], ["Lu", 0.1932, 0.8649, 0.8266], ["Lu", 0.1626, 0.5308, 0.764], ["O", 0.8997, 0.4523, 0.709], ["O", 0.3544, 0.4775, 0.8787], ["O", 0.8721, 0.4068, 0.9814], ["Lu", 0.0249, 0.3493, 0.6827], ["O", 0.4522, 0.324, 0.717], ["Lu", 0.4907, 0.5054, 0.9254], ["O", 0.8484, 0.2473, 0.6751], ["O", 0.9307, 0.4688, 0.5358], ["O", 0.8403, 0.3519, 0.8026], ["Lu", 0.4784, 0.0248, 0.5965], ["O", 0.947, 0.0068, 0.8823], ["Lu", 0.7183, 0.683, 0.9278], ["Lu", 0.9885, 0.1257, 0.6], ["Lu", 0.5662, 0.2356, 0.7554], ["O", 0.1664, 0.0786, 0.493], ["Lu", 0.1834, 0.3629, 0.8904], ["O", 0.3363, 0.9156, 0.9501], ["O", 0.0587, 0.2742, 0.8526], ["Lu", 0.7275, 0.1671, 0.6345], ["O", 0.3035, 0.2369, 0.7835], ["Lu", 0.5291, 0.5011, 0.7236], ["O", 0.1748, 0.4083, 0.7154], ["O", 0.0707, 0.8465, 0.9355], ["O", 0.2171, 0.1056, 0.6999], ["Lu", 0.3784, 0.3782, 0.8189], ["Lu", 0.7581, 0.4033, 0.6724], ["Lu", 0.2795, 0.2692, 0.7185], ["O", 0.3381, 0.9068, 0.5973], ["O", 0.4519, 0.4878, 0.6586], ["O", 0.9046, 0.1104, 0.7958], ["Lu", 0.9353, 0.8273, 0.8852], ["Lu", 0.7422, 0.0461, 0.5487], ["O", 0.42, 0.3335, 0.5795], ["O", 0.4689, 0.0677, 0.7523], ["O", 0.5192, 0.7849, 0.8415], ["O", 0.6218, 0.9036, 0.7655], ["O", 0.4152, 0.0865, 0.5332], ["O", 0.1131, 0.3823, 0.9522], ["Lu", 0.4611, 0.8293, 0.9042], ["Lu", 0.9871, 0.5186, 0.9404], ["O", 0.7997, 0.551, 0.8291], ["O", 0.7441, 0.219, 0.8744], ["O", 0.8458, 0.7462, 0.6229], ["Lu", 0.2337, 0.6, 0.8589], ["O", 0.7109, 0.1154, 0.7488], ["Lu", 0.6739, 0.7462, 0.7315], ["O", 0.1601, 0.8247, 0.5332], ["O", 0.3644, 0.1325, 0.627], ["O", 0.4527, 0.3838, 0.4961], ["O", 0.2222, 0.4894, 0.5901], ["O", 0.9275, 0.9345, 0.7358], ["O", 0.0214, 0.2373, 0.7345], ["Lu", 0.2669, 0.5046, 0.6596], ["Lu", 0.4213, 0.7857, 0.6522], ["O", 0.636, 0.1068, 0.4946], ["O", 0.8737, 0.4807, 0.6207], ["Lu", 0.5043, 0.7554, 0.5395], ["O", 0.6258, 0.5748, 0.8838], ["Lu", 0.2463, 0.2524, 0.5942], ["Lu", 0.2151, 0.0039, 0.6409], ["O", 0.1371, 0.617, 0.9669], ["Lu", 0.5992, 0.0064, 0.7086], ["O", 0.2916, 0.2354, 0.8711], ["O", 0.2902, 0.326, 0.6532], ["O", 0.8348, 0.2016, 0.5776], ["O", 0.1623, 0.0869, 0.5843], ["Lu", 0.4708, 0.2917, 0.6461], ["O", 0.7676, 0.7831, 0.8766], ["O", 0.0816, 0.5276, 0.8829], ["Lu", 0.5845, 0.1582, 0.9041], ["O", 0.6116, 0.1404, 0.5823], ["O", 0.0225, 0.8095, 0.8273], ["Lu", 0.6854, 0.8467, 0.6213], ["Lu", 0.5233, 0.2455, 0.5336], ["Lu", 0.7981, 0.9719, 0.7785], ["O", 0.1641, 0.0119, 0.7774], ["Lu", 0.0492, 0.0682, 0.7302], ["O", 0.6333, 0.5998, 0.7696], ["O", 0.8463, 0.7679, 0.5282], ["O", 0.2265, 0.0155, 0.8592], ["O", 0.5356, 0.9278, 0.6509], ["Lu", 0.3685, 0.6952, 0.761], ["O", 0.5502, 0.7213, 0.6077], ["O", 0.8986, 0.6766, 0.9383], ["O", 0.598, 0.8061, 0.9443], ["O", 0.0046, 0.7516, 0.6993], ["O", 0.0771, 0.5384, 0.6561], ["O", 0.2198, 0.681, 0.8001], ["O", 0.0836, 0.8594, 0.6247], ["Lu", 0.9106, 0.1713, 0.8601], ["Lu", 0.31, 0.995, 0.7397], ["O", 0.9413, 0.9994, 0.5407], ["O", 0.2637, 0.7682, 0.8808], ["O", 0.5878, 0.1648, 0.6761], ["O", 0.6539, 0.3499, 0.621], ["Lu", 0.2301, 0.7643, 0.946], ["O", 0.7328, 0.879, 0.6877], ["O", 0.3807, 0.4166, 0.9703], ["O", 0.8626, 0.4155, 0.895], ["Lu", 0.7796, 0.3769, 0.5662], ["O", 0.8274, 0.6591, 0.7265], ["Lu", 0.1623, 0.7456, 0.6729], ["O", 0.6979, 0.5389, 0.5675], ["Lu", 0.0086, 0.028, 0.9436], ["O", 0.396, 0.5186, 0.7723], ["Lu", 0.9506, 0.7441, 0.7679], ["O", 0.1746, 0.0913, 0.9553], ["O", 0.6706, 0.5612, 0.6745], ["O", 0.7904, 0.7926, 0.7888], ["O", 0.019, 0.0463, 0.661], ["O", 0.2493, 0.6351, 0.7154], ["O", 0.0632, 0.2924, 0.6154], ["O", 0.691, 0.1304, 0.9556], ["O", 0.4885, 0.0134, 0.8757], ["O", 0.6238, 0.5822, 0.9753], ["O", 0.6169, 0.9094, 0.56], ["O", 0.682, 0.3216, 0.5173], ["Lu", 0.7972, 0.5116, 0.7637], ["Lu", 0.6992, 0.4026, 0.8561], ["Lu", 0.1858, 0.1595, 0.8237], ["Lu", 0.2634, 0.9787, 0.5377], ["O", 0.6027, 0.6612, 0.4956], ["O", 0.5538, 0.3251, 0.8151], ["Lu", 0.9607, 0.4563, 0.8377], ["O", 0.4444, 0.1769, 0.9427], ["O", 0.4926, 0.7149, 0.7104], ["O", 0.2852, 0.6803, 0.6314], ["Lu", 0.8466, 0.2398, 0.752], ["Lu", 0.9152, 0.8941, 0.6684], ["Lu", 0.4975, 0.9395, 0.8115], ["Lu", 0.9132, 0.6117, 0.6709], ["Lu", 0.0458, 0.4683, 0.5919], ["O", 0.1994, 0.4437, 0.8206], ["O", 0.6808, 0.3741, 0.7334], ["Lu", 0.5815, 0.5463, 0.6176], ["O", 0.282, 0.8774, 0.6883], ["O", 0.3828, 0.6296, 0.5455], ["O", 0.9931, 0.5648, 0.7809], ["Lu", 0.3302, 0.4548, 0.5357], ["O", 0.3868, 0.8633, 0.5026], ["O", 0.2195, 0.3147, 0.5298], ["O", 0.7984, 0.9976, 0.6158], ["Lu", 0.6767, 0.6896, 0.8311], ["Lu", 0.9988, 0.8319, 0.5649], ["O", 0.0319, 0.6514, 0.5764], ["Lu", 0.3169, 0.0821, 0.9109], ["O", 0.1802, 0.5892, 0.5041], ["Lu", 0.7838, 0.2894, 0.9392], ["Lu", 0.2161, 0.6719, 0.5692], ["O", 0.877, 0.9178, 0.9689], ["O", 0.9389, 0.1951, 0.9377]]}, "structure_after_r2scan": {"lattice_angstrom": [[12.012, 0.0, 0.0], [0.0, 12.012, 0.0], [0.0, 0.0, 31.688]], "sites_fractional": [["In", 0.0116, 0.0056, 0.4785], ["In", 0.2258, 0.2286, 0.4723], ["In", 0.0282, 0.5061, 0.4824], ["In", 0.2465, 0.7422, 0.4747], ["In", 0.4921, 0.9944, 0.4774], ["In", 0.7205, 0.2339, 0.4629], ["In", 0.5362, 0.5068, 0.4673], ["In", 0.7453, 0.7415, 0.474], ["P", 0.1198, 0.3726, 0.4279], ["As", 0.3761, 0.1251, 0.4266], ["P", 0.1197, 0.869, 0.4282], ["As", 0.3784, 0.6211, 0.4269], ["P", 0.6327, 0.3779, 0.4162], ["As", 0.8804, 0.1219, 0.4287], ["P", 0.626, 0.8752, 0.4293], ["As", 0.8858, 0.6187, 0.4315], ["In", 0.0035, 0.2509, 0.3787], ["In", 0.2435, 0.9974, 0.3805], ["In", 0.0024, 0.7473, 0.3795], ["In", 0.2455, 0.4984, 0.3803], ["In", 0.4997, 0.248, 0.3772], ["In", 0.7448, 0.9979, 0.3802], ["In", 0.5044, 0.75, 0.3803], ["In", 0.7588, 0.5092, 0.377], ["P", 0.125, 0.125, 0.3317], ["As", 0.375, 0.375, 0.3317], ["P", 0.125, 0.625, 0.3317], ["As", 0.375, 0.875, 0.3317], ["P", 0.625, 0.125, 0.3317], ["As", 0.875, 0.375, 0.3317], ["P", 0.625, 0.625, 0.3317], ["As", 0.875, 0.875, 0.3317], ["In", 0.004, 0.0, 0.2843], ["In", 0.246, 0.25, 0.2843], ["In", 0.004, 0.5, 0.2843], ["In", 0.246, 0.75, 0.2843], ["In", 0.504, 0.0, 0.2843], ["In", 0.746, 0.25, 0.2843], ["In", 0.504, 0.5, 0.2843], ["In", 0.746, 0.75, 0.2843], ["P", 0.125, 0.375, 0.2369], ["As", 0.375, 0.125, 0.2369], ["P", 0.125, 0.875, 0.2369], ["As", 0.375, 0.625, 0.2369], ["P", 0.625, 0.375, 0.2369], ["As", 0.875, 0.125, 0.2369], ["P", 0.625, 0.875, 0.2369], ["As", 0.875, 0.625, 0.2369], ["In", 0.004, 0.25, 0.1895], ["In", 0.246, 0.0, 0.1895], ["In", 0.004, 0.75, 0.1895], ["In", 0.246, 0.5, 0.1895], ["In", 0.504, 0.25, 0.1895], ["In", 0.746, 0.0, 0.1895], ["In", 0.504, 0.75, 0.1895], ["In", 0.746, 0.5, 0.1895], ["P", 0.125, 0.125, 0.1421], ["As", 0.375, 0.375, 0.1421], ["P", 0.125, 0.625, 0.1421], ["As", 0.375, 0.875, 0.1421], ["P", 0.625, 0.125, 0.1421], ["As", 0.875, 0.375, 0.1421], ["P", 0.625, 0.625, 0.1421], ["As", 0.875, 0.875, 0.1421], ["In", 0.0033, 0.0021, 0.0926], ["In", 0.2458, 0.2479, 0.0964], ["In", 0.0021, 0.5042, 0.0953], ["In", 0.2456, 0.7497, 0.0937], ["In", 0.5067, 0.9987, 0.0944], ["In", 0.7492, 0.2443, 0.094], ["In", 0.4993, 0.502, 0.0941], ["In", 0.7401, 0.7578, 0.0947], ["P", 0.1237, 0.3737, 0.0517], ["As", 0.3786, 0.1307, 0.0483], ["P", 0.1204, 0.8686, 0.0435], ["As", 0.3665, 0.6207, 0.0456], ["P", 0.6107, 0.3589, 0.0483], ["As", 0.8827, 0.1324, 0.0434], ["P", 0.6183, 0.8741, 0.0441], ["As", 0.8786, 0.6398, 0.0484], ["In", 0.0069, 0.2789, 0.994], ["In", 0.2556, 0.9987, 0.004], ["In", 0.9723, 0.7741, 0.9893], ["In", 0.2309, 0.4863, 0.9967], ["In", 0.4637, 0.276, 0.9939], ["In", 0.7425, 0.0042, 0.9988], ["In", 0.5135, 0.7197, 0.9963], ["In", 0.7404, 0.4974, 0.0164], ["O", 0.6049, 0.349, 0.9193], ["Lu", 0.8407, 0.6207, 0.5684], ["O", 0.4034, 0.674, 0.9414], ["O", 0.3459, 0.8615, 0.7858], ["Lu", 0.1889, 0.8591, 0.8265], ["Lu", 0.1552, 0.5241, 0.7642], ["O", 0.8934, 0.445, 0.7093], ["O", 0.3491, 0.4731, 0.8794], ["O", 0.8694, 0.4048, 0.983], ["Lu", 0.0175, 0.3426, 0.6825], ["O", 0.4477, 0.3161, 0.7169], ["Lu", 0.4851, 0.5033, 0.9261], ["O", 0.8413, 0.2402, 0.6755], ["O", 0.9249, 0.4619, 0.5355], ["O", 0.8347, 0.3419, 0.8039], ["Lu", 0.4737, 0.0197, 0.5967], ["O", 0.9391, 0.0034, 0.8828], ["Lu", 0.7153, 0.6787, 0.9285], ["Lu", 0.9837, 0.1198, 0.5991], ["Lu", 0.5587, 0.2289, 0.7568], ["O", 0.1637, 0.0746, 0.4926], ["Lu", 0.1757, 0.3572, 0.8905], ["O", 0.3336, 0.912, 0.9509], ["O", 0.0516, 0.2673, 0.8529], ["Lu", 0.7231, 0.1594, 0.6341], ["O", 0.2985, 0.2331, 0.7839], ["Lu", 0.5236, 0.4923, 0.723], ["O", 0.1684, 0.4015, 0.7157], ["O", 0.0659, 0.8435, 0.9353], ["O", 0.2124, 0.0992, 0.7], ["Lu", 0.3721, 0.3735, 0.8195], ["Lu", 0.7509, 0.3971, 0.672], ["Lu", 0.2743, 0.2629, 0.7184], ["O", 0.3314, 0.9029, 0.5975], ["O", 0.4453, 0.4804, 0.6586], ["O", 0.8975, 0.1025, 0.7951], ["Lu", 0.9317, 0.8233, 0.8848], ["Lu", 0.7377, 0.0389, 0.5477], ["O", 0.4142, 0.3273, 0.5788], ["O", 0.4622, 0.0611, 0.7528], ["O", 0.5178, 0.7826, 0.843], ["O", 0.6146, 0.8959, 0.7652], ["O", 0.4116, 0.0786, 0.5328], ["O", 0.1094, 0.3806, 0.9529], ["Lu", 0.4593, 0.8268, 0.9052], ["Lu", 0.9814, 0.5153, 0.9407], ["O", 0.7915, 0.543, 0.8292], ["O", 0.7387, 0.216, 0.8759], ["O", 0.8386, 0.738, 0.6236], ["Lu", 0.2275, 0.595, 0.8591], ["O", 0.7025, 0.1099, 0.749], ["Lu", 0.6668, 0.739, 0.7305], ["O", 0.1571, 0.8187, 0.5325], ["O", 0.3587, 0.1276, 0.6262], ["O", 0.4476, 0.3785, 0.4955], ["O", 0.2169, 0.4822, 0.5898], ["O", 0.9226, 0.9307, 0.7342], ["O", 0.015, 0.2314, 0.735], ["Lu", 0.2603, 0.4977, 0.6592], ["Lu", 0.4154, 0.7798, 0.6512], ["O", 0.6323, 0.1017, 0.4943], ["O", 0.868, 0.4734, 0.6207], ["Lu", 0.5017, 0.7499, 0.5383], ["O", 0.621, 0.5705, 0.8847], ["Lu", 0.2405, 0.2479, 0.5935], ["Lu", 0.2102, 0.999, 0.6404], ["O", 0.1332, 0.615, 0.9678], ["Lu", 0.5916, 1.0, 0.7082], ["O", 0.2846, 0.2303, 0.8713], ["O", 0.2841, 0.3196, 0.653], ["O", 0.8294, 0.195, 0.5765], ["O", 0.1575, 0.0819, 0.5835], ["Lu", 0.4658, 0.2837, 0.6452], ["O", 0.7649, 0.7764, 0.8767], ["O", 0.0747, 0.5232, 0.8831], ["Lu", 0.5805, 0.1542, 0.9051], ["O", 0.6067, 0.1345, 0.5816], ["O", 0.0179, 0.8045, 0.827], ["Lu", 0.6806, 0.8404, 0.6208], ["Lu", 0.517, 0.2389, 0.5328], ["Lu", 0.793, 0.9646, 0.7762], ["O", 0.1584, 0.0054, 0.7775], ["Lu", 0.0443, 0.0633, 0.7296], ["O", 0.6259, 0.5948, 0.7695], ["O", 0.8392, 0.7653, 0.5295], ["O", 0.2206, 0.0102, 0.8596], ["O", 0.53, 0.9206, 0.6505], ["Lu", 0.3628, 0.6872, 0.7602], ["O", 0.5444, 0.7154, 0.6071], ["O", 0.8955, 0.6749, 0.9395], ["O", 0.5964, 0.8034, 0.9452], ["O", 0.9987, 0.7455, 0.6998], ["O", 0.0712, 0.5332, 0.6557], ["O", 0.2138, 0.6748, 0.8], ["O", 0.0766, 0.8527, 0.6243], ["Lu", 0.9024, 0.1662, 0.8588], ["Lu", 0.3043, 0.9866, 0.7397], ["O", 0.9388, 0.9951, 0.5403], ["O", 0.2592, 0.7634, 0.8809], ["O", 0.5811, 0.1554, 0.6746], ["O", 0.6485, 0.3419, 0.6207], ["Lu", 0.2257, 0.7622, 0.9459], ["O", 0.7274, 0.8739, 0.6878], ["O", 0.3784, 0.4151, 0.9716], ["O", 0.8576, 0.4131, 0.8962], ["Lu", 0.775, 0.3697, 0.5658], ["O", 0.821, 0.6509, 0.7272], ["Lu", 0.1556, 0.7385, 0.6724], ["O", 0.6917, 0.5319, 0.5673], ["Lu", 0.0044, 0.0254, 0.9438], ["O", 0.3914, 0.5117, 0.7723], ["Lu", 0.9451, 0.7364, 0.768], ["O", 0.1714, 0.0877, 0.9566], ["O", 0.6621, 0.5545, 0.6744], ["O", 0.7852, 0.7864, 0.7886], ["O", 0.0148, 0.0412, 0.6603], ["O", 0.2422, 0.6278, 0.7153], ["O", 0.0574, 0.2858, 0.6152], ["O", 0.6861, 0.1279, 0.9573], ["O", 0.4825, 0.0097, 0.8763], ["O", 0.621, 0.5794, 0.9767], ["O", 0.612, 0.9034, 0.5595], ["O", 0.675, 0.3178, 0.5168], ["Lu", 0.7882, 0.5038, 0.7639], ["Lu", 0.6917, 0.3978, 0.8574], ["Lu", 0.1797, 0.1543, 0.8235], ["Lu", 0.2589, 0.9739, 0.5372], ["O", 0.6004, 0.6563, 0.4949], ["O", 0.5472, 0.3181, 0.8165], ["Lu", 0.9534, 0.4502, 0.838], ["O", 0.4394, 0.1727, 0.9433], ["O", 0.4853, 0.7099, 0.7095], ["O", 0.2796, 0.6732, 0.631], ["Lu", 0.8392, 0.2339, 0.7517], ["Lu", 0.9104, 0.8889, 0.6673], ["Lu", 0.4926, 0.9346, 0.8115], ["Lu", 0.9069, 0.6056, 0.6711], ["Lu", 0.0398, 0.4617, 0.5916], ["O", 0.1935, 0.4381, 0.8208], ["O", 0.674, 0.3674, 0.7342], ["Lu", 0.5737, 0.54, 0.6172], ["O", 0.2749, 0.8705, 0.6881], ["O", 0.3774, 0.6261, 0.5442], ["O", 0.9865, 0.5592, 0.7821], ["Lu", 0.3241, 0.4507, 0.5343], ["O", 0.3834, 0.8574, 0.5023], ["O", 0.2125, 0.3102, 0.5291], ["O", 0.794, 0.9905, 0.6155], ["Lu", 0.6714, 0.6843, 0.8312], ["Lu", 0.996, 0.8261, 0.5638], ["O", 0.0263, 0.6455, 0.5746], ["Lu", 0.3125, 0.078, 0.9109], ["O", 0.1782, 0.5811, 0.504], ["Lu", 0.7807, 0.2873, 0.9407], ["Lu", 0.2116, 0.6659, 0.5689], ["O", 0.8761, 0.9173, 0.9715], ["O", 0.9353, 0.1924, 0.9391]]}, "definitions": "The barrier for holes is the channel's valence edge less the insulator's, and that for electrons is the insulator's conduction edge less the channel's. By our own rule, the glass's valence edge passes over one filled level for every 20 anions, which in oxides usually puts it 0.2 to 0.7 eV under the highest, and with nitrogen can put it further. Its conduction edge passes over up to as many empty levels that are spread over fewer than ten atoms.", "run_times": ["r²SCAN and HSE06 on the channel's crystal in our DFT code (8 atoms): 118 s on 16 vCPUs (AMD EPYC).", "melt, quench and vibrations of the glass with PET-MAD, 6 runs (100 atoms): 776 to 1,995 s each on 4 vCPUs (AMD EPYC, Intel Xeon).", "r²SCAN relaxation of the glass in our DFT code, 6 runs (100 atoms): 135 to 831 s each on 16 vCPUs (AMD EPYC).", "levels of the glass in our DFT code, once with HSE06 and twice with dielectric-dependent PBE0, 6 runs (100 atoms): 531 to 915 s each on 16 vCPUs (AMD EPYC, Intel Xeon).", "melt and quench of the insulator on the channel with PET-MAD, 10 runs (245 atoms): 1,055 to 3,282 s each on 16 vCPUs (AMD EPYC, Intel Xeon).", "r²SCAN relaxation of the stack in our DFT code, 10 runs (245 atoms): 354 to 1,009 s each on 16 vCPUs (AMD EPYC, Intel Xeon)."]}